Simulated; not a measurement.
{"formula": "Sc3PtCu2In3", "space_group": "P-62m", "property": "Bader charges", "method": {"name": "r²SCAN, with Bader's analysis of the density", "program": "our DFT code", "known_error": "In our tests on over 100 crystals, our DFT code's and VASP's mean charges of an element differed by 0.01 e in the median, and by about 0.3 e at most, in perchlorates, where our DFT code's match a calculation with all the electrons."}, "notes": ["A Bader charge is not an oxidation state: in a salt it's usually smaller, and in an alloy it also counts how the atoms share the space.", "Our own script averages the atoms' charges, and gives any maximum of the density on a bond between two like atoms of a non-metal or metalloid to those atoms.", "Electrons between the atoms, as in an electride, count as an atom's unless the density has a maximum there.", "The values leave out spin–orbit coupling."], "values": {"mean_charges_e": {"Sc": 1.56, "Pt": -1.62, "Cu": -1.2, "In": -0.22}, "mean_basin_volumes_Å3": {"Sc": 12.1, "Pt": 24.4, "Cu": 21.8, "In": 22.4}}, "structure": {"cell": {"a": 7.349, "c": 3.659}, "sites": [["Sc", "3f", 0.3951, 0, 0], ["Pt", "1a", 0, 0, 0], ["Cu", "2d", "1/3", "2/3", 0.5], ["In", "3g", 0.7225, 0, 0.5]], "relaxed_in": "r²SCAN", "starting_structure": "a calculated one from the Open Quantum Materials Database"}, "ground_state": {"method": "r²SCAN", "program": "our DFT code", "energy_above_hull_meV_per_atom": 60, "magnetic_order": "none"}, "run_times": {"this_property": ["Our DFT code, r²SCAN single point with Bader charges (9 atoms, 686 k-points): 29 s on 4 vCPUs (AMD EPYC)."]}}